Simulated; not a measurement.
{"formula": "YCrO4", "space_group": "I4_1/amd", "property": "the elastic constants, and the bulk, shear and Young's moduli", "method": {"name": "small strains, starting from the crystal as relaxed in vdW-DF-cx", "program": "VASP 6.6.1", "run_in": "vdW-DF-cx", "as_run": ["VASP strained the relaxed crystal, in vdW-DF-cx."], "in_general": "The cell is strained slightly along each independent direction, its atoms are relaxed, and the elastic constants are read from the stresses, in the ground state's own method and magnetic order. The moduli are Hill's means for a dense polycrystal at 0 K. They say how a perfect crystal gives at first, and nothing of when it yields or breaks. Our DFT code, VASP or ABINIT gives the forces and stresses, and our own scripts fit the constants to them. Outside our DFT code they also relax the atoms, and they correct VASP's stress for its cutoff.", "caveats": ["The ground state's runs didn't search the filling of the open d or f shell, so a state of lower energy, perhaps with a gap, may have been missed."]}, "notes": ["VASP strained the relaxed crystal, in vdW-DF-cx."], "structure": {"origin_choice": 2, "cell": {"a": 7.121, "c": 6.238}, "sites": [["Y", "4a", 0, 0.75, 0.125], ["Cr", "4b", 0, 0.25, 0.375], ["O", "16h", 0, 0.0666, 0.201]], "relaxed_in": "vdW-DF-cx", "starting_structure": "a measured one from the Crystallography Open Database"}, "values": {"bulk_modulus_in_GPa": null, "shear_modulus_in_GPa": null, "Young's_modulus_in_GPa": null}, "notes_on_the_results": {"notes": ["Stiffness: no result. A strained cell's calculation didn't finish."]}, "run_times": {"this_calculation": ["The learned potential PET-OMat, finite-difference Hessian to precondition DFT's relaxation (12 atoms): 14 s on 4 vCPUs (AMD EPYC).", "VASP, vdW-DF-cx relaxation in a fixed cell for the elastic constants, unfinished (12 atoms, 10×10×10 k-mesh, spin-polarised): 6.0 h on 16 vCPUs (Intel Xeon).", "Together these used 96 vCPU-hours."]}}